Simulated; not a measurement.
{"formula": "Tl3LaSm2S6", "space_group": "C2/m", "property": "effective masses", "method": {"name": "r²SCAN+rVV10 without spin–orbit coupling or phonons, as the bare bands' conductivity masses, averaged over each edge's carriers at 300 K", "program": "Our DFT code and BoltzTraP2 26.3.1", "known_error": "We have no test with 4f electrons in the core, and in our tests against HSE06 with spin–orbit coupling, r²SCAN's mean masses were 8% off for the electrons of 12 semiconductors and 13% off for the holes of nine, which were mostly too light."}, "notes": ["A carrier's mass is the harmonic mean over directions.", "The distance to the next band is the least at one k-point, among the states within 0.1 eV of the edge.", "Spin–orbit coupling on its heavy atoms can change the masses markedly.", "Real 4f levels, which are left out, can lie within the gap, and then take the place of a band edge.", "Coordinates of k are in the reciprocal axes of the conventional cell.", "The remaining notes are on the crystal's structure and ground state.", "Sm is calculated as trivalent, with its 4f electrons held in the core, so their moment and levels are left out. Its PAW file is pslibrary's, regenerated with an added f projector that was set by agreement with VASP.", "Sm's empty 4f level may really lie below the conduction band, and narrow the gap.", "The gap in r²SCAN+rVV10 is typically 20 to 30% too narrow, by our tests.", "The ground state's values with spin–orbit coupling are our DFT code's without it, plus the changes that VASP finds in r²SCAN, since our DFT code can't add it with our PAW files that hold 4f electrons in the core."], "structure": {"cell": {"a": 7.17, "b": 12.415, "c": 7.79, "beta": 107.85}, "sites": [["Tl", "2a", 0, 0, 0], ["Tl", "4g", 0, 0.334, 0], ["La", "2d", 0, 0.5, 0.5], ["Sm", "4h", 0, 0.1666, 0.5], ["S", "4i", 0.2272, 0, 0.7045], ["S", "8j", 0.2395, 0.3293, 0.7065]], "relaxed_in": "r²SCAN+rVV10", "starting_structure": "a calculated one from the Alexandria database"}, "values": {"electron_mass_mₑ": 1.1, "electron_masses_by_direction_mₑ": {"along a": 0.76, "along b": 0.88, "normal to the ab plane": 4.5}, "electron_density_of_states_mass_mₑ": 3.5, "effective_density_of_conduction_states_at_300_K_per_cm3": 1.7e+20, "conduction_bottom_at": "zone-boundary point k = (0.5, 0.5, −0.5)", "distance_to_the_next_conduction_band_eV": 0.04, "hole_mass_mₑ": 0.39, "hole_masses_by_direction_mₑ": {"normal to the ab plane": 0.24, "along a": 0.56, "along b": 0.56}, "hole_density_of_states_mass_mₑ": 0.41, "effective_density_of_valence_states_at_300_K_per_cm3": 6.5e+18, "valence_top_at": "zone-boundary point k = (0, 0, 0.5)", "distance_to_the_next_valence_band_eV": 1.06}, "ground_state": {"method": "r²SCAN+rVV10", "program": "our DFT code", "energy_above_hull_meV_per_atom": 5, "magnetic_order_without_4f_moments": "none"}, "run_times": {"this_property": ["Our DFT code, r²SCAN+rVV10 single point with band energies, 6 runs (12 atoms, 30 k-points): from 8 s (bands at 55 k-points) to 40 s (bands at 320 k-points) on 16 vCPUs (Intel Xeon), summing to 2.4 min.", "BoltzTraP2, band interpolation and Boltzmann transport (12 atoms, 5 bands, 714 irreducible k-points): 32 s on 4 vCPUs (AMD EPYC).", "Together these used 41 vCPU-minutes."]}}